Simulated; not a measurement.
{"formula": "K2PbCl8", "space_group": "C2/m", "property": "relaxed structure and formation energy", "method": {"name": "r²SCAN+rVV10", "program": "dft"}, "notes": ["A learned potential took the relaxation's first steps, and DFT finished it. No distortion of lower symmetry was looked for, except any that an order of spins or orbitals brings, so the crystal may be unstable against one.", "The values with spin–orbit coupling rest on a further run, with no atom moved. All the others leave it out. In our tests on four compounds of Pb, formation energies lay 0.12 eV per atom below measured enthalpies on average without the coupling, and 0.03 below with it.", "The hull is built from a list of measured and predicted phases of these elements, in the same method. Most of those were relaxed by a learned potential and then loosely by DFT, which in a few left the potential's cell as it was.", "Without spin–orbit coupling, which lowers free atoms of Tl, Pb, Bi and Po, the cohesive energy is too high.", "A label such as Cl1 counts that element's sites, in the structure's order.", "The formation energy is relative to bcc K, fcc Pb and Cl₂ molecules.", "Our list of phases has no other structure of this formula, so none was compared.", "The gap of a halide in r²SCAN+rVV10 is typically 25 to 35% too narrow, by our tests."], "structure": {"cell": {"a": 11.906, "b": 8.631, "c": 7.688, "beta": 116.49}, "sites": [["K", "4i", 0.2503, 0, 0.6289], ["Pb", "2a", 0, 0, 0], ["Cl", "4i", 0.2111, 0, 0.9959], ["Cl", "4i", 0.4165, 0, 0.3762], ["Cl", "8j", 0.0783, 0.2044, 0.2679]], "relaxed_in": "r²SCAN+rVV10", "before_relaxation": {"source": "a calculated one from the Alexandria database", "space_group": "C2/m", "cell": {"a": 13.11, "b": 8.986, "c": 7.644, "beta": 120.02}, "sites": [["K", "4i", 0.2643, 0, 0.6554], ["Pb", "2a", 0, 0, 0], ["Cl", "4i", 0.1957, 0, 0.9962], ["Cl", "4i", 0.4165, 0, 0.3763], ["Cl", "8j", 0.0838, 0.2, 0.2793]]}}, "values": {"formation_energy_eV_per_atom": -1.282, "energy_above_hull_meV_per_atom": 64, "cohesive_energy_eV_per_atom": 2.69, "band_gap_eV": 1.84, "gap_is_direct": false, "least_direct_gap_eV": 1.89, "density_g_per_cm3": 2.67, "volume_Å3_per_atom": 32.14, "magnetic_order": "none", "formation_energy_with_spin_orbit_eV_per_atom": -1.261, "band_gap_with_spin_orbit_eV": 1.86, "least_direct_gap_with_spin_orbit_eV": 1.91, "dimensions_of_bonding": 3, "is_polar": false, "nearest_neighbours_Å": {"Cl–Cl": 2.05, "Pb–Cl": 2.53, "K–Cl": 3.06}, "neighbours": {"K": "6 Cl at 3.06 to 3.34 Å [1 more Cl at 3.98 Å]", "Pb": "6 Cl (2 at 2.53 and 4 at 2.55 Å) [PbCl₆ octahedron]", "Cl1": "1 Pb at 2.53 Å and 1 K at 3.06 Å", "Cl2": "1 Cl at 2.05 Å and 1 K at 3.34 Å", "Cl3": "1 Pb at 2.55 Å and 2 K at 3.14 and 3.15 Å"}, "lowest_mixture_of_other_formulas": [{"formula": "K2PbCl6", "space_group": "P2_1/c", "share_of_atoms": 0.818, "formation_energy_eV_per_atom": -1.598, "structure_is_from": "the Materials Project"}, {"formula": "Cl2", "space_group": "Cmce", "share_of_atoms": 0.182, "formation_energy_eV_per_atom": -0.207, "structure_is_from": "the Materials Project"}], "energy_above_that_mixture_meV_per_atom": 64}, "notes_on_the_results": {"notes": ["No moments survive from a start with parallel spins.", "The band gap is indirect, from the zone-boundary point k = (0, 0, 0.5) to a point near k = (0.39, 0, −0.08). The least direct gap lies at a point near k = (0.25, 0, −0.02). Here k is in the reciprocal axes of the conventional cell."], "on_the_method": {"known_error": "On compounds with a large volume per atom in our tests, it missed measured formation enthalpies by 0.06 eV per atom and volumes by 1.7% on average. Its competing phases and elements may have used any of our builds. Put on one zero, their energies agreed within 0.13 meV per atom in nine of ten, but about one magnetic run in fifty ended in another state."}}, "run_times": {"relaxation_and_ground_state": ["The learned potential PET-MAD, first guess at the structure, which DFT may not use (11 atoms): 17 s on 4 vCPUs (AMD EPYC).", "r²SCAN+rVV10 single point, 2 runs (11 atoms, 24 k-points): 8 s and 13 s (spin-polarised) on 4 vCPUs (Intel Xeon).", "r²SCAN+rVV10 single point (11 atoms, 5×5×5 k-mesh): 6 s on 16 vCPUs (Intel Xeon).", "r²SCAN+rVV10 relaxation, 2 runs (11 atoms): 5 s (3×3×3 k-mesh, 2 steps) and 10 s (24 k-points, 10 steps) on 16 vCPUs (Intel Xeon).", "r²SCAN+rVV10 single point with band energies (11 atoms, 3×3×3 k-mesh, bands at 63 k-points): 28 s on 16 vCPUs (Intel Xeon).", "r²SCAN+rVV10 single point with band energies (11 atoms, 3×3×3 k-mesh, bands at 26 k-points): 12 s on 4 vCPUs (Intel Xeon).", "r²SCAN+rVV10+SOC single point with band energies (11 atoms, 24 k-points, bands at 11 k-points): 9 s on 16 vCPUs (Intel Xeon).", "Together these used 19 vCPU-minutes."]}}